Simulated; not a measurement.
{"material": "amorphous SiO₂/largely crystalline HfO₂ with an oxide layer of 75% Lu and 25% Al", "family": "dipole layers between amorphous silica and largely crystalline hafnia", "design": {"dopant": "Al", "codopant": "Lu", "share": 75}, "added_cations_1e14_per_cm2": {"Al": 1.81, "Lu": 5.44}, "method": "Learned potentials made this structure. NEP89 quenched the two films, and PET-MAD relaxed them, and then, with every mass set to 25 u, melted the middle of the stack at 5000 K, held it at 3200 K for 4.5 ps, cooled it to 1400 K in 9 ps and then to 100 K, and relaxed it. r²SCAN at 500 eV (PAW, Γ point, dipole correction) then relaxed it for up to 12 steps, towards 0.12 eV/Å. Atoms tagged 0 stayed where the potentials put them, and those tagged 2 moved as one body. The undoped stacks' and crystalline oxides' values were calculated beforehand in the DFT code, with the same PAW files. A threshold shift is the vacuum step of a blank, which is the same stack with a layer of HfO₂, less this stack's.", "check_against_measurements": "This method missed its check: for six elements, differences between mean shifts were 0.32 V off, where 0.25 was allowed and predicting no change gives 0.44. That supports a large change's direction, and not its size. The other quantities are unchecked. Measured with Al alone, in other stacks: +40 mV for each 10¹⁴/cm² (Suarez-Segovia et al., IEEE Electron Device Letters), and +0.12 V for 0.56 nm of its oxide (Zheng et al., IEEE Transactions on Electron Devices, 2022). No measured shift was compared for Lu.", "limits": "There is no silicon channel, gate metal or fixed charge, and the layer was put at the interface by hand. The potentials have no explicit long-range electrostatics. PET-MAD's energies favour large dipoles more than r²SCAN's do, so it probably exaggerates differences between layers. The slab's free faces can set its gap. The melt's height is fixed by an assumed volume for each oxide, which the added thickness mostly repeats.", "note": "This is one small glass. Its step scatters from glass to glass by 0.6 to 1.2 V, depending on the layer, so only the mean of many is a prediction. A state's shares are as the DFT code divides it among the atoms, and another division would give other shares.", "zero_of_the_shifts": "The blank only adds HfO₂ to HfO₂, which should shift nothing, yet its vacuum step lies 0.26 ± 0.05 V from that of the stack with no layer, for an unknown cause. So the zero of these shifts is unsure by about that much, and those from the blank were mostly more negative than the measured ones. This layer's mean shift is negative from the blank and positive from the stack with no layer, so the calculation doesn't show which way it moves a threshold.", "threshold_shift_of_all_cells_V": {"mean": -0.116, "standard_error": 0.075, "cells": 128, "mean_from_the_stack_with_no_layer": 0.149}, "r2SCAN": {"vacuum_step_hafnia_less_silica_eV": -1.122, "slab_gap_eV": 4.361, "highest_filled_state_shares": {"Si": 0.0, "O": 0.94, "Hf": 0.04, "Al": 0.0, "Lu": 0.02}, "lowest_empty_state_shares": {"Si": 0.03, "O": 0.51, "Hf": 0.31, "Al": 0.01, "Lu": 0.14}, "threshold_shift_V": -0.251, "largest_force_left_eV_per_angstrom": 0.104, "dopants": {"Al": {"effective_coordination_number": 3.96, "oxygen_bond_angstrom": 1.778, "share_of_its_oxygens_on_Si": 0.14, "share_of_its_oxygens_on_Hf": 0.71}, "Lu": {"effective_coordination_number": 4.98, "oxygen_bond_angstrom": 2.198, "share_of_its_oxygens_on_Si": 0.28, "share_of_its_oxygens_on_Hf": 0.8}}, "Si_O_Si_bridges": 42, "oxygens_on_one_Si": 12, "O_O_bonds": 0}, "structure_from_the_learned_potentials": {"cell_angstrom": [10.5, 10.5, 29.0], "elements": "Si Si Si O Si O Si O O O O Si Si Si Si O O Si O Si Si O O Si O Si O O Si O O Si O Si O Si Si O Si Si Si O O O O O O O O Si O O O O Si O O O O O O O O O O O O O O O O O O Hf Hf O O O O O O O O O Hf O O O O O O O O Hf O O O Hf O Hf O O Hf O Hf Hf Hf O O O Hf O O Hf Hf O O Hf O O Hf Hf O O O Hf Hf O O Hf Hf O Hf O O O O Hf Hf O O Hf O O O O O Al O Al Lu O O Lu Lu O O Lu O Lu O O Lu O", "tags": "10111100011101110101110110100110100001000111000001010100100100000101011121111211211122212221211122121122112222222211222211212111121121211212122111111111111111111111", "positions_angstrom": [[2.969, 6.914, 11.497], [4.583, 10.281, 6.238], [5.55, 5.834, 11.075], [3.113, 0.764, 12.6], [10.329, 8.849, 12.18], [8.272, 4.056, 10.202], [7.96, 3.932, 8.624], [3.571, 0.845, 5.48], [2.392, 4.998, 7.742], [3.109, 8.392, 12.106], [5.888, 6.834, 9.831], [7.897, 6.862, 16.49], [2.43, 1.911, 5.997], [2.389, 1.346, 11.27], [4.613, 3.009, 10.593], [2.961, 0.626, 9.923], [4.439, 0.126, 7.841], [0.197, 6.058, 12.835], [9.932, 1.533, 7.496], [8.396, 5.352, 11.145], [9.635, 1.01, 11.355], [4.369, 6.266, 12.093], [4.771, 2.489, 9.019], [1.002, 9.674, 14.952], [4.997, 4.536, 10.354], [3.667, 1.329, 8.643], [3.037, 6.671, 9.892], [2.744, 3.464, 5.569], [8.448, 7.494, 6.795], [6.206, 3.542, 14.306], [9.836, 7.442, 12.826], [3.612, 7.319, 6.525], [1.545, 6.242, 11.952], [7.721, 10.218, 6.057], [0.664, 5.128, 5.876], [2.115, 6.365, 8.574], [6.062, 6.389, 8.264], [0.772, 1.198, 11.32], [2.249, 4.91, 6.117], [8.604, 1.15, 8.35], [9.87, 1.815, 5.893], [3.004, 2.873, 11.081], [0.124, 8.513, 10.576], [8.806, 6.661, 10.327], [9.361, 3.34, 5.555], [0.924, 1.578, 5.428], [7.606, 2.42, 8.165], [9.434, 7.773, 8.073], [8.337, 8.736, 5.755], [10.009, 7.39, 9.523], [4.711, 6.505, 7.404], [5.472, 2.37, 11.769], [7.852, 10.403, 7.669], [8.925, 2.172, 12.13], [9.651, 4.77, 6.299], [9.295, 4.494, 7.872], [0.632, 6.299, 9.184], [6.132, 10.405, 5.711], [3.072, 6.178, 5.469], [6.962, 5.57, 11.887], [4.128, 8.732, 5.939], [7.008, 7.414, 7.489], [8.808, 6.131, 5.965], [6.715, 4.896, 8.253], [2.352, 7.602, 7.535], [0.913, 9.341, 13.314], [8.712, 0.802, 5.313], [1.09, 8.263, 15.811], [2.51, 1.845, 7.624], [9.059, 0.836, 9.851], [7.516, 5.396, 15.938], [9.502, 4.995, 12.314], [8.537, 1.631, 23.613], [3.136, 6.689, 19.563], [8.277, 10.365, 19.622], [1.952, 4.83, 19.428], [9.261, 10.072, 12.139], [8.506, 3.382, 21.659], [1.28, 4.924, 16.573], [5.385, 10.46, 13.786], [0.852, 8.617, 23.687], [7.025, 8.794, 19.609], [6.729, 7.303, 17.567], [4.364, 5.171, 20.046], [4.661, 5.12, 22.143], [8.54, 8.624, 23.623], [8.504, 10.371, 21.667], [9.59, 8.586, 19.825], [5.781, 3.373, 21.847], [3.291, 1.624, 23.625], [8.509, 6.882, 21.658], [4.58, 1.525, 19.88], [0.536, 6.876, 21.858], [3.426, 3.313, 19.48], [7.321, 2.606, 16.968], [5.053, 3.371, 18.126], [3.292, 8.615, 23.613], [7.25, 6.873, 23.239], [4.373, 10.302, 17.946], [9.916, 5.128, 22.144], [4.065, 4.845, 16.069], [7.998, 1.299, 14.668], [7.245, 3.377, 23.239], [3.257, 6.853, 21.665], [7.984, 7.007, 19.509], [5.209, 8.645, 17.126], [9.917, 8.623, 22.156], [3.251, 10.376, 21.668], [3.252, 3.364, 21.659], [3.29, 5.111, 23.619], [9.917, 1.625, 22.151], [0.85, 1.626, 23.682], [0.847, 5.126, 23.677], [7.248, 10.375, 23.247], [3.644, 9.524, 13.664], [9.794, 3.322, 18.039], [0.529, 3.375, 21.861], [2.001, 10.371, 23.257], [6.101, 8.621, 23.671], [0.53, 10.373, 21.873], [8.302, 3.411, 19.505], [5.97, 4.084, 16.212], [6.096, 5.124, 23.668], [3.941, 7.163, 17.773], [8.537, 5.132, 23.61], [0.359, 5.248, 18.337], [5.666, 1.454, 17.857], [2.476, 10.317, 15.044], [7.166, 1.563, 19.301], [2.0, 6.867, 23.25], [3.177, 10.455, 19.6], [8.068, 8.035, 15.416], [4.66, 1.625, 22.149], [1.385, 7.058, 18.345], [6.098, 1.63, 23.672], [9.627, 1.613, 20.113], [7.284, 5.095, 19.319], [4.668, 8.619, 22.146], [9.029, 1.656, 16.279], [5.776, 10.374, 21.863], [9.317, 0.238, 17.89], [2.001, 3.371, 23.248], [5.782, 6.87, 21.848], [2.443, 2.684, 17.73], [9.856, 3.138, 15.151], [3.915, 8.569, 20.051], [1.536, 10.1, 18.509], [0.902, 4.002, 15.091], [10.341, 0.089, 15.59], [3.256, 3.205, 16.263], [8.226, 3.263, 13.658], [9.171, 6.79, 17.65], [0.683, 5.499, 14.224], [2.655, 6.637, 16.171], [4.641, 2.075, 13.696], [6.528, 10.234, 16.645], [4.722, 2.174, 15.974], [7.223, 9.875, 14.692], [2.342, 3.064, 14.777], [0.108, 8.764, 17.758], [9.692, 5.153, 20.01], [4.335, 8.271, 15.345], [0.686, 1.596, 18.62], [2.102, 1.707, 20.058]]}, "structure_after_r2SCAN": {"cell_angstrom": [10.5, 10.5, 29.0], "elements": "Si Si Si O Si O Si O O O O Si Si Si Si O O Si O Si Si O O Si O Si O O Si O O Si O Si O Si Si O Si Si Si O O O O O O O O Si O O O O Si O O O O O O O O O O O O O O O O O O Hf Hf O O O O O O O O O Hf O O O O O O O O Hf O O O Hf O Hf O O Hf O Hf Hf Hf O O O Hf O O Hf Hf O O Hf O O Hf Hf O O O Hf Hf O O Hf Hf O Hf O O O O Hf Hf O O Hf O O O O O Al O Al Lu O O Lu Lu O O Lu O Lu O O Lu O", "tags": "10111100011101110101110110100110100001000111000001010100100100000101011121111211211122212221211122121122112222222211222211212111121121211212122111111111111111111111", "positions_angstrom": [[2.957, 6.871, 11.454], [4.583, 10.281, 6.238], [5.576, 5.83, 11.088], [2.852, 0.701, 12.545], [10.338, 8.898, 12.136], [8.272, 4.06, 10.196], [7.96, 3.932, 8.624], [3.571, 0.845, 5.48], [2.392, 4.998, 7.742], [2.88, 8.35, 12.032], [5.915, 6.813, 9.838], [7.388, 6.707, 16.269], [2.43, 1.911, 5.997], [2.276, 1.376, 11.211], [4.656, 2.965, 10.623], [2.9, 0.652, 9.895], [4.439, 0.126, 7.841], [0.23, 6.05, 12.761], [9.932, 1.533, 7.496], [8.431, 5.358, 11.126], [9.547, 1.053, 11.347], [4.403, 6.347, 12.068], [4.771, 2.489, 9.019], [0.744, 9.843, 14.984], [5.026, 4.501, 10.427], [3.667, 1.329, 8.643], [3.075, 6.628, 9.857], [2.744, 3.464, 5.569], [8.448, 7.494, 6.795], [5.665, 3.534, 14.289], [9.929, 7.463, 12.766], [3.612, 7.319, 6.525], [1.594, 6.078, 11.895], [7.721, 10.218, 6.057], [0.664, 5.128, 5.876], [2.115, 6.365, 8.574], [6.062, 6.389, 8.264], [0.664, 1.344, 11.22], [2.249, 4.91, 6.117], [8.604, 1.15, 8.35], [9.87, 1.815, 5.893], [3.054, 2.846, 11.145], [0.132, 8.547, 10.537], [8.795, 6.682, 10.315], [9.361, 3.34, 5.555], [0.924, 1.578, 5.428], [7.606, 2.42, 8.165], [9.434, 7.773, 8.073], [8.337, 8.736, 5.755], [10.01, 7.407, 9.518], [4.711, 6.505, 7.404], [5.518, 2.325, 11.816], [7.852, 10.403, 7.669], [8.778, 2.172, 12.12], [9.651, 4.77, 6.299], [9.295, 4.494, 7.872], [0.637, 6.314, 9.193], [6.132, 10.405, 5.711], [3.072, 6.178, 5.469], [6.992, 5.524, 11.91], [4.128, 8.732, 5.939], [7.008, 7.414, 7.489], [8.808, 6.131, 5.965], [6.715, 4.896, 8.253], [2.352, 7.602, 7.535], [0.854, 9.461, 13.319], [8.712, 0.802, 5.313], [0.636, 8.372, 15.72], [2.51, 1.845, 7.624], [8.99, 0.822, 9.848], [7.067, 5.253, 15.675], [9.565, 5.003, 12.239], [7.793, 1.438, 23.39], [2.46, 6.512, 19.358], [7.613, 10.16, 19.363], [1.276, 4.647, 19.27], [9.252, 10.091, 12.089], [7.763, 3.188, 21.435], [0.694, 4.748, 16.469], [4.997, 10.364, 13.751], [0.109, 8.424, 23.463], [6.335, 8.581, 19.261], [6.123, 7.055, 17.253], [3.686, 5.0, 19.83], [3.918, 4.926, 21.92], [7.797, 8.43, 23.399], [7.76, 10.177, 21.443], [8.892, 8.403, 19.625], [5.038, 3.179, 21.623], [2.548, 1.43, 23.402], [7.766, 6.688, 21.434], [3.896, 1.349, 19.688], [-0.207, 6.682, 21.634], [2.766, 3.141, 19.287], [6.799, 2.562, 16.99], [4.425, 3.207, 18.0], [2.549, 8.421, 23.39], [6.507, 6.679, 23.016], [3.736, 10.133, 17.78], [9.173, 4.934, 21.921], [3.511, 4.716, 15.98], [7.46, 1.289, 14.591], [6.502, 3.183, 23.016], [2.514, 6.659, 21.442], [7.322, 6.778, 19.285], [4.618, 8.458, 17.051], [9.173, 8.429, 21.933], [2.508, 10.183, 21.445], [2.509, 3.17, 21.436], [2.547, 4.917, 23.396], [9.174, 1.431, 21.928], [0.107, 1.432, 23.458], [0.104, 4.932, 23.454], [6.505, 10.181, 23.024], [3.251, 9.45, 13.67], [9.222, 3.137, 17.798], [-0.214, 3.181, 21.637], [1.258, 10.177, 23.033], [5.358, 8.427, 23.447], [-0.213, 10.179, 21.65], [7.607, 3.178, 19.182], [5.448, 4.044, 16.195], [5.352, 4.93, 23.445], [3.32, 7.001, 17.616], [7.794, 4.938, 23.386], [-0.284, 5.081, 18.173], [5.012, 1.28, 17.716], [2.245, 10.394, 15.126], [6.474, 1.332, 19.171], [1.257, 6.673, 23.026], [2.518, 10.262, 19.395], [7.706, 7.948, 15.31], [3.917, 1.431, 21.926], [0.733, 6.893, 18.166], [5.355, 1.436, 23.449], [8.941, 1.424, 19.862], [6.612, 4.892, 18.935], [3.925, 8.425, 21.923], [8.574, 1.729, 16.126], [5.033, 10.18, 21.639], [8.66, 0.069, 17.614], [1.257, 3.177, 23.024], [5.039, 6.676, 21.625], [1.852, 2.492, 17.532], [9.298, 3.218, 14.917], [3.266, 8.384, 19.851], [0.864, 9.885, 18.365], [0.423, 3.924, 14.919], [10.096, 0.358, 15.494], [2.734, 3.054, 16.117], [7.613, 3.198, 13.446], [8.583, 6.613, 17.485], [0.663, 5.558, 14.205], [2.04, 6.474, 15.986], [4.279, 1.992, 13.634], [5.937, 10.075, 16.595], [4.235, 2.061, 15.847], [6.765, 9.812, 14.715], [1.834, 2.951, 14.624], [-0.556, 8.583, 17.567], [8.954, 4.965, 19.778], [3.819, 8.114, 15.226], [0.073, 1.392, 18.411], [1.433, 1.516, 19.871]]}, "run_times": ["melt and quench of 2 cells with the learned potential PET-MAD, 64 runs (164 atoms): 2,341 to 5,345 s each on 4 vCPUs (AMD EPYC, Intel Xeon).", "r²SCAN relaxation, 128 runs (164 atoms): 129 to 1,800 s each on 16 vCPUs (AMD EPYC, Intel Xeon).", "HSE06 single point, 4 runs (164 atoms): 453 to 1,175 s each on 16 vCPUs (AMD EPYC, Intel Xeon)."]}